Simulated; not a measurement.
{"formula": "In2AlSb3", "space_group": "I-4m2", "property": "point defect", "of": {"defect": "Sb on Al's site"}, "method": {"name": "r²SCAN+rVV10 supercell at one k-point, searched from several starting structures in PBEsol, corrected for its size, and set against HSE06's band edges", "program": "VASP 6.6.1, with our DFT code for the band edges and the permittivity, and pydefect 0.10.1 for the correction", "known_error": "This sort of defect wasn't checked systematically, but donors' levels deeper than 0.1 eV were 0.4 eV from measured ones on average, and anion vacancies' 0.6 eV; formation energies were 0.5 eV off for Schottky and Frenkel pairs, nearly all in halides, and a like calculation of neutral oxygen vacancies was 0.8 eV off."}, "notes": ["Charges from +2 to −4 were calculated, in a supercell of 54 atoms whose images lie 13.6 Å apart. There, at one mean-value k-point, away from Γ, VASP relaxed 23 defect structures with PBEsol, and then, with r²SCAN+rVV10, the best at each charge that the defect held. A relaxation stops, often at its first step in the second functional, once it is predicted to gain under 4 meV more in the first or 8 meV in the second, and that gain is counted. One that runs out of steps may have up to 50 meV left. The size correction (after Kumagai and Oba) uses a static permittivity of 14.4 to 14.7 by axis.", "Only the nearest neighbours are listed, so longer bonds may be left out.", "The remaining notes are on the crystal's structure and ground state.", "Without spin–orbit coupling, a narrow gap in r²SCAN+rVV10 of a compound of Sb, Te, Hg or Tl can be too wide as well as too narrow.", "With spin–orbit coupling a gap in r²SCAN+rVV10 is usually too narrow, so it needn't be nearer the real one than the gap without."], "caution": "Some of these results are doubtful; see the notes after them.", "values": {"host_band_gap_eV": 0.94, "stable_charges": [2, 1, 0], "transition_levels": [{"charges": "+2/+1", "above_valence_band_eV": 0.15, "below_conduction_band_eV": 0.78}, {"charges": "+1/0", "above_valence_band_eV": 0.55, "below_conduction_band_eV": 0.39}], "formation_energy_with_fermi_level_at_valence_band_top_eV": {"+2": 0.62, "+1": 0.78, "0": 1.33, "-1": 2.5, "-2": 3.79, "-3": 5.13}, "formation_energy_with_fermi_level_in_mid_gap_eV": 1.24, "growth_for_these_energies": {"favours_the_defect": "most", "chemical_potentials_from_elements_at_0_K_eV": {"Sb": 0.0, "Al": -0.48}, "in_equilibrium_with": ["the phases into which the crystal would decompose, in its place", "elemental Sb", "solid InSb from the Materials Project"]}, "opposite_growth": {"chemical_potentials_from_elements_at_0_K_eV": {"Sb": -0.4, "Al": -0.08}, "in_equilibrium_with": ["the phases into which the crystal would decompose, in its place", "elemental In", "solid InAlSb₂ from Alexandria"], "adds_to_formation_energy_eV": 0.8}, "unpaired_electrons": {"+2": 0, "+1": 1, "0": 0}, "capture_of_a_carrier": {"charge_before": 0, "captures": "hole", "zero_phonon_line_eV": 0.55, "relaxation_energy_eV": 0.1, "mean_phonon_energy_meV": 23, "huang_rhys_factor": null, "classical_barrier_to_nonradiative_capture_eV": 0.51, "emission_peak_if_radiative_eV": 0.45, "emission_width_at_300_K_eV": 0.17}}, "structure": {"cell": {"a": 4.519, "c": 19.214}, "sites": [["In", "4e", 0, 0, 0.3365], ["Al", "2a", 0, 0, 0], ["Sb", "2c", 0, 0.5, 0.25], ["Sb", "4f", 0, 0.5, 0.5762]], "relaxed_in": "r²SCAN+rVV10", "starting_structure": "a calculated one, made by putting other elements into a structure from the Materials Project or the Crystallography Open Database and relaxing it with the learned potential PET-OMat"}, "ground_state": {"method": "r²SCAN+rVV10", "program": "our DFT code", "energy_above_hull_meV_per_atom": 8, "magnetic_order": "none"}, "notes_on_the_results": {"notes": ["Aligned by the mean electrostatic potential, HSE06's valence-band top lies 0.15 eV below r²SCAN+rVV10's, and its conduction-band bottom 0.10 eV above r²SCAN+rVV10's, whose gap is 0.69 eV with the supercell's settings. These values leave out spin–orbit coupling, which narrows the ground state's gap by 0.21 eV. Unless it is said below, a deep level stays put while those edges move, so its depth changes by that edge's shift.", "No negative state was found to be stable in the gap (though the crossing (0/−1) lies only 0.24 eV inside the conduction band).", "At a charge of +2, it has 4 Sb at 2.87 Å, where Al had 4 Sb at 2.69 Å. At a charge of +1, with one unpaired electron and 80% of the atoms' spin on five Sb, it has 4 Sb at 2.89 to 2.92 Å, where Al had 4 Sb at 2.69 Å. At a charge of 0, it has 4 Sb at 2.90 to 2.96 Å, where Al had 4 Sb at 2.69 Å.", "At a charge of −2 it or the atoms near it can rearrange, but the best such structure that was found misses being stable by 0.59 eV where it comes nearest: it has 1 Al at 2.86 Å and 4 Sb at 2.96 to 3.46 Å, where Al had 4 Sb at 2.69 Å, and lies 1.3 Å off the site, and one Sb atom has moved 1.4 Å away from the defect's site.", "These energies put the crystal 8 meV per atom above its competing phases of other formulas, which is within the functional's error, so it is taken as level with them, which narrows the chemical potentials' range or fixes them.", "At a charge of 0 the defect can capture a hole from the valence-band top, which frees 0.55 eV. The atoms then move, by 3.8 amu^½ Å in mass-weighted distance, and give 0.10 eV to phonons, so the emission peaks at 0.45 eV. By the forces that set off that motion, the phonons' mean energy is 23 meV, and so the Huang–Rhys factor is 4.3. That makes the band 0.11 eV wide at half its height in the cold, and 0.17 eV at 300 K. The two states' parabolas cross 0.51 eV up, which is the classical barrier to capture without light. Any error in HSE06's gap passes into these energies. Stiff modes rule the phonons' mean energy, and far softer ones the atoms' motion, so that Huang–Rhys factor can't be trusted. In our tests in GaN, this method's emission peaks were 0.15 to 0.9 eV too low.", "That near the valence-band top, and at so high a charge, (+2/+1) may not lie in the gap at all, given the error of the correction for the cell's size.", "These further numbers aren't settled. At a charge of +1 the search for a trapped electron found one that is bound by 0.83 eV, but only 20% of it lies on its leading atom.", "With the Fermi level at the valence-band top, the formation energy is 6.64 eV at a charge of −4. By these runs that charge is never stable, and in a larger cell the defect may not keep it."]}, "run_times": {"this_property": ["Our DFT code, r²SCAN single point, 2 runs (6 atoms): 7 s (75 k-points) and 12 s (243 k-points) on 4 vCPUs (AMD EPYC).", "Our DFT code, r²SCAN single point with band energies, 3 runs (6 atoms, 147 k-points): from 7 s (bands at 4 k-points) to 18 s (bands at 65 k-points) on 4 vCPUs (AMD EPYC), summing to 33 s.", "Our DFT code, HSE06 single point (6 atoms, 72 k-points): 26 s on 16 vCPUs (AMD EPYC).", "Our DFT code, r²SCAN DFPT Γ-point phonons, permittivity and Born charges with their ground state (6 atoms, 243 k-points, further k-points of its own for the field's response): 49 s on 16 vCPUs (AMD EPYC).", "pydefect, finite-size charge corrections, 32 runs: 2 to 4 s each on 4 vCPUs, summing to 70 s.", "Its runs, timed or not, include those on the perfect crystal, and any on an element, but not those behind its hull of competing phases."]}}